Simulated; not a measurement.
{"formula": "C14H21N3OS", "space_group": "P-1", "property": "orbital make-up of the electronic states", "method": {"name": "r²SCAN+rVV10, with Löwdin's projections of the states", "program": "our DFT code", "known_error": "In our tests on 61 crystals, our DFT code and VASP agreed within 0.05 eV on a centre and 1 point on a share nine times in ten, but another choice of orbitals often changes a share by 10 to 60% of itself, and typically moves a centre by 0.1 eV, or by 0.3 for an early metal's d and 0.7 for a metal's p."}, "notes": ["Our DFT code projects the states on free atoms' orbitals, made orthogonal by Löwdin's method, and our own script averages over energy, so counts and shares are approximate.", "A shell's centre is the mean energy of the middle 80% of its filled states, over all its element's atoms, and its marks are the means around their 10% and 90% points. Its count includes its share of the bonds, so a formally empty shell has one too.", "Energies are from the valence-band top, and states are counted down to −12 eV. A shell may have gaps between its marks, so its centre is a mean and needn't be a level. Weight in a distant band can pull a mark far out, and the centre too.", "The shares of the highest filled and the lowest empty state are means over any states that are degenerate with them. Those within 0.3 eV can differ, since a flatter band nearby can outweigh that state.", "The rest of the states lies in shells that aren't named, such as most elements' outer s, or in no orbital, as between the atoms.", "The remaining notes are on the crystal's structure and ground state.", "In a crystal of molecules, the gap in r²SCAN+rVV10 was typically 35 to 45% narrower than by G₀W₀ in our tests."], "caution": "Some of these results are doubtful; see the notes after them.", "structure": {"cell": {"a": 5.495, "b": 10.546, "c": 12.741, "alpha": 97.91, "beta": 98.06, "gamma": 95.67}, "sites": [["C", "2i", 0.0272, 0.1848, 0.4829], ["C", "2i", 0.0869, 0.7837, 0.9602], ["C", "2i", 0.1705, 0.0174, 0.7619], ["C", "2i", 0.1859, 0.1493, 0.7966], ["C", "2i", 0.2374, 0.7853, 0.5464], ["C", "2i", 0.2555, 0.6427, 0.5125], ["C", "2i", 0.3312, 0.8239, 0.6673], ["C", "2i", 0.3458, 0.9661, 0.7047], ["C", "2i", 0.3521, 0.6045, 0.1027], ["C", "2i", 0.3766, 0.2338, 0.7744], ["C", "2i", 0.4014, 0.4663, 0.7379], ["C", "2i", 0.4049, 0.376, 0.8214], ["C", "2i", 0.4501, 0.8167, 0.285], ["C", "2i", 0.4662, 0.9484, 0.3193], ["H", "2i", 0.0446, 0.0834, 0.4575], ["H", "2i", 0.0211, 0.9533, 0.7807], ["H", "2i", 0.0339, 0.5887, 0.9072], ["H", "2i", 0.0897, 0.2067, 0.5695], ["H", "2i", 0.048, 0.1872, 0.8412], ["H", "2i", 0.1538, 0.2426, 0.4438], ["H", "2i", 0.1431, 0.5841, 0.5564], ["H", "2i", 0.2002, 0.9685, 0.0362], ["H", "2i", 0.187, 0.6129, 0.4269], ["H", "2i", 0.2085, 0.7712, 0.7118], ["H", "2i", 0.2228, 0.448, 0.6856], ["H", "2i", 0.2544, 0.3904, 0.8679], ["H", "2i", 0.2981, 0.7529, 0.302], ["H", "2i", 0.3275, 0.986, 0.3638], ["H", "2i", 0.3589, 0.8419, 0.5041], ["H", "2i", 0.4188, 0.8615, 0.0513], ["H", "2i", 0.43, 0.5671, 0.7756], ["H", "2i", 0.446, 0.6203, 0.5282], ["H", "2i", 0.4537, 0.5489, 0.3111], ["H", "2i", 0.4632, 0.3292, 0.0163], ["H", "2i", 0.485, 0.2072, 0.3147], ["O", "2i", 0.1514, 0.5714, 0.1286], ["N", "2i", 0.1628, 0.6652, 0.9404], ["N", "2i", 0.2466, 0.8774, 0.0201], ["N", "2i", 0.3707, 0.6371, 0.0037], ["S", "2i", 0.2018, 0.1936, 0.0949]], "relaxed_in": "r²SCAN+rVV10", "starting_structure": "a measured one from the Crystallography Open Database"}, "values": {"filled_shells": {"C 2p": {"electrons_per_atom": 2.9, "centre_eV": -4.43, "lower_mark_eV": -9.0, "upper_mark_eV": -1.3}, "H 1s": {"electrons_per_atom": 0.7, "centre_eV": -5.42, "lower_mark_eV": -10.8, "upper_mark_eV": -2.2}, "O 2p": {"electrons_per_atom": 4.7, "centre_eV": -3.41, "lower_mark_eV": -7.0, "upper_mark_eV": -1.0}, "N 2p": {"electrons_per_atom": 3.7, "centre_eV": -5.92, "lower_mark_eV": -10.5, "upper_mark_eV": -1.1}, "S 3p": {"electrons_per_atom": 4.4, "centre_eV": -1.07, "lower_mark_eV": -4.5, "upper_mark_eV": -0.1}}, "shares_within_0.3_eV_of_the_valence_band_top_percent": {"S 3p": 55, "C 2p": 30, "N 2p": 9, "O 2p": 3, "H 1s": 2, "the rest": 2}, "shares_within_0.3_eV_of_the_conduction_band_bottom_percent": {"C 2p": 64, "N 2p": 11, "O 2p": 9, "H 1s": 3, "S 3p": 3, "the rest": 10}, "shares_of_the_highest_filled_state_percent": {"S 3p": 64, "C 2p": 14, "N 2p": 11, "O 2p": 8, "H 1s": 1, "the rest": 2}, "shares_of_the_lowest_empty_state_percent": {"C 2p": 60, "N 2p": 13, "O 2p": 8, "S 3p": 4, "H 1s": 2, "the rest": 12}}, "ground_state": {"method": "r²SCAN+rVV10", "program": "our DFT code", "energy_above_hull_meV_per_atom": 132, "magnetic_order": "none"}, "notes_on_the_results": {"notes": ["What a shell has below the lowest energy that is counted, as in the 2s bands of N, O and F, is left out, so its count can be short. That limit may run through a band here, so the marks and centres of H 1s and N 2p may depend on it."]}, "run_times": {"this_property": ["Our DFT code, r²SCAN+rVV10 single point with density of states (80 atoms, 45 k-points, 300-point k-mesh for the density of states): 3.2 min on 16 vCPUs (AMD EPYC)."]}}